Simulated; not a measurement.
{"formula": "Sc2Pd8Au", "space_group": "C2/m", "property": "Mössbauer parameters", "of": {"nucleus": "197Au"}, "method": {"name": "r²SCAN", "program": "dft", "known_error": "Those of linear gold(I) were 11 to 38% too small, and those of square-planar gold(III) up to 1.9 mm/s off, most of all where the measured one is near zero."}, "notes": ["Spin–orbit coupling is left out, which can move the gradients at and beside Au. In our tests it moved some heavy elements' by next to nothing, and Bi's in Bi₂Se₃ by over half.", "Where the asymmetry is near 1, the signs and Vzz's axis say little."], "structure": {"cell": {"a": 14.195, "b": 4.061, "c": 6.358, "beta": 107.12}, "sites": [["Sc", "4i", 0.2819, 0, 0.3358], ["Pd", "4i", 0.0961, 0, 0.4532], ["Pd", "4i", 0.1767, 0, 0.9075], ["Pd", "4i", 0.3544, 0, 0.8024], ["Pd", "4i", 0.4584, 0, 0.2755], ["Au", "2a", 0, 0, 0]], "relaxed_in": "r²SCAN", "starting_structure": "a calculated one from the Alexandria database"}, "values": {"sites": {"Au": {"isomer_shift_mm_per_s": null, "quadrupole_splitting_mm_per_s": -0.46, "Vzz_1e21_V_per_m2": -3.78, "asymmetry": 0.93, "Vzz_axis": "at 24° to its shortest bond (to Pd)"}}}, "ground_state": {"method": "r²SCAN", "program": "dft", "energy_above_hull_meV_per_atom": 87, "magnetic_order": "none"}, "notes_on_the_results": {"notes": ["The parameters are for atoms at rest. Velocities are for the γ ray of 77.3 keV. The splitting has the sign of eQVzz, for the ground level's tabulated quadrupole moment Q of +547 mb (Stone, IAEA, INDC(NDS)-0833, 2021).", "At Au the isomer shift comes out as +1.39 mm/s.", "At Au, a coarser mesh of k-points changes the quadrupole splitting by 0.02 mm/s.", "By Löwdin's projections in the DFT code, Au's d orbitals hold 9.71 electrons, and dxy + dx²−y² − (dxz + dyz)/2 − dz² is +0.03, with z along the axis of Vzz. These counts move charge from anions to cations, so they compare only between sites with like neighbours, and to about 0.03 electron. A positive imbalance makes Vzz more positive, but uneven p orbitals, which aren't counted, often outweigh it.", "The isomer shift is against a source in Pt, from the density at the nucleus by a straight line that is fitted to the measured shifts of 12 sites. It misses those by nearly a fifth of their range, so the shift isn't given as a value."]}, "run_times": {"this_property": ["r²SCAN single point with electric field gradients (11 atoms, 1,250 k-points): 31 s on 16 vCPUs (Intel Xeon).", "r²SCAN single point with electric field gradients on a coarser k-mesh as a check (11 atoms, 540 k-points): 24 s on 4 vCPUs (AMD EPYC).", "r²SCAN single point (11 atoms, 540 k-points): 13 s on 16 vCPUs (AMD EPYC).", "Together these used 13 vCPU-minutes."]}}